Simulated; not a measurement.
{"formula": "Na3Ce2PuTe6", "space_group": "C2/m", "property": "refractive index and optical absorption", "method": {"name": "r²SCAN+rVV10 by independent particles, moved to HSE06's gap, without excitons, local fields, phonons or spin–orbit coupling", "program": "dft", "known_error": "We have no test on magnets, and in our tests on 54 other crystals with direct gaps over 1.2 eV, it missed the refractive index measured below the gap by 3% on average."}, "notes": ["Spin–orbit coupling, which is left out, splits a partly filled f shell, and may change the gap and this spectrum markedly.", "The onsets share the error of HSE06's gap. We have no test on such magnets, and in our tests on four magnetic dioxides of actinides HSE06 missed the measured gap by 0.3 eV on average.", "Coordinates of k are in the reciprocal axes of the conventional cell.", "The remaining notes are on the crystal's structure and ground state.", "r²SCAN leaves the 4f electron of trivalent Ce at the Fermi level, which can make an insulator a metal. A partly filled 4f shell has several states in r²SCAN, and a calculation can end in one that is up to 0.1 eV per atom above the lowest.", "A partly filled 5f shell has several states in r²SCAN, and a calculation can end in one that is up to 0.1 eV per atom above the lowest, with another gap and another ranking of the magnetic orders.", "Spin–orbit coupling, which is left out, splits the 5f bands of plutonium, and may change the band gap markedly.", "Beside the open 4f shell of trivalent Ce, Eu or Yb, the gap in r²SCAN+rVV10 usually opens at the 4f levels, and was 4 to 8 times too narrow in our tests on five oxides.", "r²SCAN+rVV10 can choose the wrong magnetic order, or give one to a crystal that really has none."], "caution": "Some of these results are doubtful; see the notes after them.", "structure": {"cell": {"a": 7.894, "b": 13.661, "c": 7.826, "beta": 109.55}, "sites": [["Na", "2a", 0, 0, 0], ["Na", "4g", 0, 0.3324, 0], ["Ce", "4h", 0, 0.1665, 0.5], ["Pu", "2d", 0, 0.5, 0.5], ["Te", "4i", 0.251, 0, 0.7423], ["Te", "8j", 0.2458, 0.3355, 0.7423]], "relaxed_in": "r²SCAN+rVV10", "starting_structure": "a calculated one from the Alexandria database"}, "values": {"refractive_index_at_long_wavelengths": 2.41, "electronic_permittivity": 5.8, "refractive_index_at_589_nm": 2.64, "refractive_index_at_589_nm_by_polarisation": {"perpendicular to the ab plane": 2.43, "along b": 2.69, "along a": 2.78}, "birefringence_at_long_wavelengths": 0.171, "birefringence_at_589_nm": 0.354, "abbe_number": null, "onset_of_direct_absorption_at_1_per_μm_eV": 2.19, "onset_above_band_gap_eV": 0.46, "onset_of_direct_absorption_at_10_per_μm_eV": 3.5, "direct_absorption_at_589_nm_per_μm": 0, "efficiency_of_an_ideal_solar_cell_0.5_μm_thick_by_direct_absorption_percent": 10.3}, "ground_state": {"method": "r²SCAN+rVV10", "program": "dft", "energy_above_hull_meV_per_atom": 8, "magnetic_order": "ferromagnetic", "kind_of_order_is_decided_in_this_method": false}, "notes_on_the_results": {"notes": ["Every transition is moved up by 1.69 eV, which makes the least direct gap 2.14 eV, as in HSE06. The band gap in HSE06 is 1.73 eV, and without phonons nothing is absorbed between the two.", "The transition across r²SCAN+rVV10's least direct gap, at the zone-boundary point k = (0, 1, 0.5), is forbidden or nearly so: its Kane energy 2|p|²/m is under 0.01 eV. The first transition at that point whose mean Kane energy is 1 eV or more lies 2.55 eV higher.", "Some polarisation reaches 1 per μm at 2.17 eV, but from 2.38 to 2.59 eV none does, and only at 2.71 eV do they all. The first polarisation lies at 8° from a and the last at 9° from c, 87° apart. In between, the strongest absorption falls back to 0.00 per μm, at 2.48 eV.", "Up to 9 eV, the mean ε₂, smoothed by 0.1 eV, has peaks of 0.64 at 2.3 eV, 8.1 at 4.6 eV and 9.8 at 7.3 eV.", "The mean index rises by 0.1302 from 656 to 486 nm, for an Abbe number of 12.6, which doesn't count, since the crystal absorbs at or near those wavelengths.", "Sunlight (AM1.5G) offers 21.7 mA/cm² above the band gap of 1.73 eV, of which a film 500 nm thick on a mirror, with no reflection at its front, absorbs 8.0 by direct transitions. With only the radiative loss of a perfect absorber with that gap, a film's efficiency would be 10.3%. With so indirect a gap a real film also absorbs with a phonon's help, as silicon does, and could be far more efficient. That is as uncertain as the absorption near the edge.", "The shift exceeds the gap that it corrects, so the strength of the absorption near the edge is uncertain. Where that absorption is strong, the index is uncertain too, even at long wavelengths. In a magnet one shift for all transitions is crude, and those within an ion's own shell, which colour many such crystals, are missing. With Pu, spin–orbit coupling could lower the edge by anything from almost nothing to about 1.2 eV, and no value from this spectrum is corrected for that. If p, d or f levels of Pu and Te form a band edge, spin–orbit coupling mixes them, which can brighten a weak or forbidden transition, though not one that parity forbids, and can shrink the spread between polarisations. r²SCAN+rVV10 misplaces the f levels of Ce and Pu, so the transitions from or to them are unreliable.", "A weaker band lies below the main absorption, and the onset at 1 per μm may be either's.", "The remaining notes are on the crystal's structure and ground state.", "The ground state's moments on plutonium are the spins alone, without the orbital moments that spin–orbit coupling brings. The real moments on plutonium, and their order, may be quite different, or they may vanish.", "The magnetic order is undecided, since the runs disagree on how the lowest states rank.", "An earlier run with moments ended about 25 meV per atom below the ground state that is given, in a state of the electrons that the final runs didn't find again. So the crystal's energy is probably too high by about that, and the differences between its magnetic orders are in doubt."]}, "run_times": {"this_property": ["HSE06 single point with band energies, 2 runs (12 atoms, 3×3×3 k-mesh, bands at 6 k-points, spin-polarised): 11 to 24 min each on 16 vCPUs (Intel Xeon).", "PBEsol+U single point, 2 runs (12 atoms, 8 k-points, spin-polarised): 30 s to 7.3 min each on 4 vCPUs (Intel Xeon).", "PBEsol+U search for the lowest filling of the orbitals (12 atoms, 8 k-points, spin-polarised, light settings): 3.8 min on 4 vCPUs (Intel Xeon).", "r²SCAN+rVV10 single point with independent-particle optics, 2 runs (12 atoms, 96 k-points, spin-polarised): 6.6 min (1 k-point for the optics, 53 empty bands) and 13 min (105 empty bands, k·p interpolation between the k-points) on 16 vCPUs.", "Together these used 15 vCPU-hours."]}}